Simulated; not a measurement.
{"formula": "CsSn2Cl5", "space_group": "I4/mcm", "property": "Raman spectrum", "method": {"name": "harmonic modes at Γ, from force constants by displacements in r²SCAN+rVV10, and Born charges and Raman tensors by perturbation theory in r²SCAN, with Placzek's formula for a powder's areas at 532 nm and 300 K, off resonance", "program": "The DFT code, with our own scripts for the modes, their symmetries and their areas", "known_error": "In our tests on 40 insulators, half of 110 measured Raman lines were met within 1.4%, and nine in ten within 7%; none of those crystals had an imaginary mode at Γ."}, "notes": ["Strongest means of largest area. Widths aren't calculated, and a narrow line may stand taller.", "Only a few kinds of bond are examined in naming a mode's motion, so it may also stretch others.", "Wavevectors q are in the reciprocal axes of the conventional cell.", "The values leave out spin–orbit coupling.", "The remaining notes are on the crystal's structure and ground state.", "The gap of a halide in r²SCAN+rVV10 is typically 25 to 35% too narrow, by our tests."], "caution": "Some of these results are doubtful; see the notes after them.", "values": {"lines_allowed_by_symmetry": 13, "strongest_line_cm-1": null, "strongest_line_percent_of_area": null, "strongest_line_efficiency_1e-9_per_cm_per_sr": null, "total_efficiency_1e-9_per_cm_per_sr": null, "lines": [{"frequency_cm-1": 35, "symmetry": "B1g", "area_percent_of_strongest": null, "kinetic_energy_and_motion": "Sn 99%"}, {"frequency_cm-1": 41, "symmetry": "Eg", "area_percent_of_strongest": null, "kinetic_energy_and_motion": "Cs 49%, Sn 38%"}, {"frequency_cm-1": 58, "symmetry": "A1g", "area_percent_of_strongest": null, "kinetic_energy_and_motion": "Sn 73%, Cl 27%"}, {"frequency_cm-1": 66, "symmetry": "Eg", "area_percent_of_strongest": null, "kinetic_energy_and_motion": "Sn 41%, Cs 36%, Cl 23%"}, {"frequency_cm-1": 90, "symmetry": "B2g", "area_percent_of_strongest": null, "kinetic_energy_and_motion": "Sn 75%, Cl 25%"}, {"frequency_cm-1": 101, "symmetry": "Eg", "area_percent_of_strongest": null, "kinetic_energy_and_motion": "Cl 86%"}, {"frequency_cm-1": 116, "symmetry": "A1g", "area_percent_of_strongest": null, "kinetic_energy_and_motion": "Cl 82%, Sn 18%"}, {"frequency_cm-1": 122, "symmetry": "Eg", "area_percent_of_strongest": null, "kinetic_energy_and_motion": "Cl 98%"}, {"frequency_cm-1": 125, "symmetry": "B2g", "area_percent_of_strongest": null, "kinetic_energy_and_motion": "Cl 99%"}, {"frequency_cm-1": 125, "symmetry": "B1g", "area_percent_of_strongest": null, "kinetic_energy_and_motion": "Cl 99%"}, {"frequency_cm-1": 207, "symmetry": "Eg", "area_percent_of_strongest": null, "kinetic_energy_and_motion": "Cl 80%, Sn 20%; stretches Sn–Cl"}, {"frequency_cm-1": 226, "symmetry": "A1g", "area_percent_of_strongest": null, "kinetic_energy_and_motion": "Cl 91%; stretches Sn–Cl"}, {"frequency_cm-1": 258, "symmetry": "B2g", "area_percent_of_strongest": null, "kinetic_energy_and_motion": "Cl 75%, Sn 25%; stretches Sn–Cl"}], "optical_modes_by_where_symmetry_allows_them": {"Raman": "3A1g + 2B1g + 3B2g + 5Eg", "infrared": "4A2u + 7Eu", "neither Raman nor infrared": "2A1u + 3A2g + 3B1u + B2u"}, "mean_electronic_permittivity": 3.8}, "structure": {"cell": {"a": 8.067, "c": 14.77}, "sites": [["Cs", "4a", 0, 0, 0.25], ["Sn", "8h", 0.1788, 0.6788, 0], ["Cl", "4c", 0, 0, 0], ["Cl", "16l", 0.1643, 0.6643, 0.3738]], "relaxed_in": "r²SCAN+rVV10", "starting_structure": "a measured one from the Crystallography Open Database"}, "ground_state": {"method": "r²SCAN+rVV10", "program": "dft", "energy_above_hull_meV_per_atom": 0, "magnetic_order": "none"}, "notes_on_the_results": {"notes": ["Its lines under 50 cm⁻¹ aren't counted among the strongest, in the shares or in the efficiencies. They lie close to the laser's own line, and their areas go nearly as the inverse square of an unsure frequency. As calculated, and in percent of the strongest line above 50 cm⁻¹, those areas are 13 at 35 and 1 at 41 cm⁻¹.", "By the unsettled areas, the line of largest area above 50 cm⁻¹, at 116 cm⁻¹ and of symmetry A1g, has an efficiency of 500 × 10⁻⁹ per cm and steradian, and 39% of the area of all the lines above 50 cm⁻¹. Together, they have 1273 × 10⁻⁹ per cm and steradian.", "The line at 226 cm⁻¹ is 86% as strong as the strongest, so a small error could make them change places.", "No strongest line or area counts as a value, since the structure is unstable as calculated.", "In the vibration at 116 cm⁻¹, with the largest move of an atom taken as 0.1 Å, the first-order changes of length include +0.01 to +0.04 Å for Sn–Cl (2.58 to 2.97 Å long, and changing most at 2.58) and 0.00 to +0.05 Å for Cs–Cl (3.53 to 3.69 Å long, and changing most at 3.53).", "For the three strongest lines above 50 cm⁻¹ by the unsettled areas, the sites with at least 15% of the kinetic energy are: Cl2 (82%) and Sn (18%) in the A1g line at 116 cm⁻¹; Cl2 (91%) in the A1g line at 226 cm⁻¹; Sn (75%) and Cl2 (25%) in the B2g line at 90 cm⁻¹. An element's sites are numbered in the structure's order.", "An imaginary frequency means that in r²SCAN+rVV10 the crystal would distort along that vibration. Moving the atoms along the vibration at 35i cm⁻¹ would lower the space group to Ima2 or Fmm2, or further, depending on how its components are combined.", "An imaginary mode, Eu at 35i cm⁻¹, isn't Raman-active, and so isn't among the lines.", "Its harmonic spectrum, by frozen waves, has a mode of 37i cm⁻¹ at q = (1/2, 1/2, 0), so the crystal may distort at 0 K, and all of this is for the undistorted structure."]}, "run_times": {"this_property": ["r²SCAN+rVV10 finite-difference Γ-point phonons with their ground state (16 atoms, 3×3×3 k-mesh): 42 s on 16 vCPUs (AMD EPYC).", "r²SCAN DFPT permittivity and Born charges with their ground state (16 atoms, 3×3×3 k-mesh, further k-points of its own for the field's response): 19 s on 16 vCPUs (AMD EPYC).", "r²SCAN DFPT Raman tensors and χ⁽²⁾ with their ground state (16 atoms, 2×2×2 k-mesh, 5×5×5 k-mesh for the density and further k-points of its own for the field's response): 85 s on 16 vCPUs (AMD EPYC).", "Together these used 39 vCPU-minutes."]}}